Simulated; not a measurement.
{"formula": "Ti4C2Se", "space_group": "Cmcm", "property": "electric field gradients and quadrupole couplings", "method": {"name": "r²SCAN", "program": "dft", "known_error": "In our tests on 74 crystals, 83 quadrupole couplings of various elements lay typically 10% from the measured ones, and within 25% four times in five, though small ones can be far off."}, "notes": ["The gradients are for atoms at rest. Vzz is the tensor's principal value of largest size. A coupling is the size of eQVzz/h, for the isotope's tabulated quadrupole moment Q (Stone, IAEA, INDC(NDS)-0833, 2021). A site's number counts its element's sites in the structure's order."], "caution": "Some of these results are doubtful; see the notes after them.", "structure": {"cell": {"a": 3.226, "b": 10.416, "c": 10.768}, "sites": [["Ti", "4a", 0, 0, 0], ["Ti", "4c", 0, 0.4226, 0.25], ["Ti", "8f", 0, 0.2582, 0.6051], ["C", "8f", 0, 0.3656, 0.0618], ["Se", "4c", 0, 0.1095, 0.25]], "relaxed_in": "r²SCAN", "starting_structure": "a calculated one from the Alexandria database"}, "values": {"sites": {"Ti1": {"Vzz_1e21_V_per_m2": 11.1, "asymmetry": 0.07, "Vzz_axis": "at 88° to its shortest bond (to C)", "isotope": "49Ti", "quadrupole_coupling_size_MHz": 66.2, "highest_NQR_line_MHz": 14.2}, "Ti2": {"Vzz_1e21_V_per_m2": -7.32, "asymmetry": 0.59, "Vzz_axis": "along c", "isotope": "49Ti", "quadrupole_coupling_size_MHz": 43.7, "highest_NQR_line_MHz": 9.03}, "Ti3": {"Vzz_1e21_V_per_m2": -4.59, "asymmetry": 0.71, "Vzz_axis": "towards a neighbouring C", "isotope": "49Ti", "quadrupole_coupling_size_MHz": 27.4, "highest_NQR_line_MHz": 5.56}, "C": {"Vzz_1e21_V_per_m2": -0.51, "asymmetry": 0.7}, "Se": {"Vzz_1e21_V_per_m2": -8.86, "asymmetry": 0.63}}}, "ground_state": {"method": "r²SCAN", "program": "dft", "energy_above_hull_meV_per_atom": 50, "magnetic_order": "none"}, "notes_on_the_results": {"notes": ["At C and Se, a coarser mesh of k-points may change the gradient by up to a quarter, or by 0.04 × 10²¹ V/m² where it is small."]}, "run_times": {"this_property": ["r²SCAN single point with electric field gradients, 2 runs (14 atoms): 10 s (450 k-points) and 19 s (1,200 k-points) on 16 vCPUs (AMD EPYC)."]}}